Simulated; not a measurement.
{"reaction": "GeH3(OSiMe3) → GeH2 + SiMe3(OH)", "what": "Reductive elimination of H–OSiMe3 from (trimethylsiloxy)germane, in the gas", "ligands": {"OSiMe3": "trimethylsiloxo"}, "about": "Each species is calculated as one uncharged molecule in vacuum, in its lowest form found, whatever its form in a real solid, liquid or vapour. Molecules are chosen to fill series, and some have never been made.", "series": ["Reductive elimination of H–OSiMe3 from MH3(OSiMe3), in the gas", "Reductive elimination of H–X from GeH3X, in the gas"], "method": {"program": "The DFT code, in Gaussian basis sets, with all electrons and scalar relativity (X2C).", "structures": "Shapes, conformers and spins were searched with the learned potential OrbMol-v2. The lowest few of each spin were then relaxed in PBE0-D3(BJ), which also gave the harmonic vibrations. That used x2c-TZVPPall on C and H, and the energies' basis on other atoms.", "energies": "Single points on those structures, each with a search for lower electronic states, in x2c-TZVPPall (quadruple zeta from K on) with added diffuse functions, and with no counterpoise correction. Open shells are unrestricted, and so is a singlet where that lowers it. Each species has the spin that is lowest in ωB97M-V, which is the main method. ωB97M(2) is a double hybrid.", "CCSD(T)": "On restricted Hartree–Fock orbitals, in x2c-TZVPPall, plus MP2's change on going to x2c-QZVPPall with added diffuse functions. Hf to Hg instead have cc-pwCVTZ-PP and cc-pwCVQZ-PP, with core potentials. The valence is correlated, with any shells just under it, and the rest is frozen. It isn't extrapolated to a complete basis.", "thermal_terms": "An ideal gas at 1 bar, of rigid rotors with PBE0-D3(BJ)'s unscaled harmonic vibrations. The entropy of modes under about 100 cm⁻¹ is damped by Grimme's formula. Only one conformer counts, so entropies and free energies of floppy molecules are rough. All the methods share these terms, and the spin–orbit shift.", "charges_and_bond_orders": "Intrinsic charges and spin populations come from the DFT code's own form of intrinsic atomic orbitals, and bond orders are Wiberg–Mayer indices in similar orbitals.", "spin_orbit_coupling": "Only degenerate radicals' first-order lowering is counted, from their PBE0 orbitals, or for a free atom from the DFT code's built-in PBE atom."}, "check_against_measurements": "This reaction counts as unchecked, as the check had too few cases like it. On 16 measured enthalpies of reductive elimination (of H2, CH4, SiH4 or a halogen, mostly from groups 13 and 14), ωB97M-V is off by a mean of 11 kJ/mol (3.7%), and passes the marks that were set beforehand.", "check_of_the_search": "Of 139 random reactions that were searched again, with 2.5 times the effort and other random starts, 0 of 263 species and 2 of 32 saddles came out over 4 kJ/mol lower. The largest fall in a barrier was 41 kJ/mol (13%). The reaction enthalpies moved by a mean of 0.1 kJ/mol (0.04%). That leaves out 1 whose repeat hadn't ended.", "products_less_reactants": {"enthalpy_at_298_K_kJ_per_mol": {"ωB97M-V": 174.3, "PBE0-D3(BJ)": 184.6, "r²SCAN-D4": 196.2, "ωB97M(2)": 187.5, "CCSD(T)": 182.3}, "agreement": "The 5 values agree on its sign. They span 22 kJ/mol, or 13% of ωB97M-V's.", "its_parts_kJ_per_mol": {"ωB97M-V electronic energy": 179.4, "spin–orbit shift": 0.0, "PBE0-D3(BJ) zero-point energy": -8.5, "heating to 298 K": 3.4}, "PBE0-D3(BJ)_entropy_at_298_K_J_per_mol_K": 154, "ωB97M-V_Gibbs_energy_at_1_bar_kJ_per_mol": {"298 K": 128, "500 K": 95, "700 K": 61}, "D3(BJ)_dispersion's_part_of_PBE0's_value_kJ_per_mol": 9.1}, "barrier": {"path": "One step, in the reactant's spin, in which a hydrogen moves from the centre to the ligand, which leaves. No other mechanism was searched, and one may be faster.", "search": "It's the lowest found in 24 tries with the learned potential OrbMol-v2, refined in PBE0-D3(BJ). Only the potential's own saddle, which lies close by, was followed downhill to both sides.", "check_against_measurements": "This reaction counts as unchecked, as the check had too few cases like it. A check on 9 measured activation energies (of β-hydride elimination from alkyls of B, Al and Ga, and of the decay of SiH4, Si2H6 and GeH4) missed its marks, as only 5 gave a saddle in PBE0. With ωB97M-V added for such saddles, 9 of the same cases give one, and ωB97M-V is off by a mean of 10 kJ/mol (6.3%), and most on Si2H6, whose saddle lies under its products. Its changes between like molecules are 83% off, and too few are clear for a verdict.", "from_the_separate_reactants_to_the_saddle_without_tunnelling": {"enthalpy_at_298_K_kJ_per_mol": {"ωB97M-V": 242.8, "PBE0-D3(BJ)": 233.1, "r²SCAN-D4": 225.9, "ωB97M(2)": 247.3, "CCSD(T)": 244.1}, "agreement": "The 5 values agree on its sign. They span 21 kJ/mol, or 9% of ωB97M-V's.", "its_parts_kJ_per_mol": {"ωB97M-V electronic energy": 252.1, "spin–orbit shift": 0.0, "PBE0-D3(BJ) zero-point energy": -8.9, "heating to 298 K": -0.4}, "PBE0-D3(BJ)_entropy_at_298_K_J_per_mol_K": -1, "ωB97M-V_Gibbs_energy_at_1_bar_kJ_per_mol": {"298 K": 243, "500 K": 243, "700 K": 242}, "D3(BJ)_dispersion's_part_of_PBE0's_value_kJ_per_mol": -0.7}, "saddle_in_PBE0-D3(BJ)": {"imaginary_wavenumber_cm⁻¹": 1541, "breaking": [{"bond": "Ge–H", "length_Å": 1.618, "order": 0.66}, {"bond": "Ge–O", "length_Å": 1.993, "order": 0.69}], "forming": [{"bond": "O–H", "length_Å": 1.353, "order": 0.28}], "moving_hydrogen's_intrinsic_charge_e": 0.21, "centre's_intrinsic_charge_e": 0.35, "atoms_Å": "Ge 0.000 0.000 0.000; H -0.934 -0.316 -1.193; H -0.459 1.006 1.181; H 1.426 -0.119 -0.577; C -3.063 2.269 -0.144; Si -1.355 2.965 -0.442; C -0.993 3.041 -2.270; C -1.186 4.641 0.354; O -0.213 1.965 0.258; H -3.172 1.276 -0.588; H -3.826 2.915 -0.587; H -3.277 2.187 0.924; H -1.029 2.047 -2.722; H -1.727 3.666 -2.786; H -0.003 3.461 -2.456; H -0.183 5.045 0.204; H -1.903 5.349 -0.069; H -1.368 4.582 1.430"}}, "rates": {"method": "Transition-state theory for this one path, with no tunnelling or recrossing. It's capped where the step or its reverse would outrun the collisions of hard spheres 5 Å across. It's the forward rate alone, in the high-pressure limit, so a small molecule at a reactor's pressure can be far slower, and a surface far faster. The rates aren't checked against measurements, and an error of 10 kJ/mol changes one 8-fold at 300 °C. The methods share their entropies, whose error can be tenfold too, and isn't in the spread.", "200 °C": {"log10_of_the_rate_per_s": {"ωB97M-V": -13.8, "PBE0-D3(BJ)": -12.7, "r²SCAN-D4": -11.9, "ωB97M(2)": -14.3, "CCSD(T)": -13.9}, "spread_across_methods_in_powers_of_ten": 2.4, "in_ωB97M-V": {"set_by": "the saddle", "ΔH_kJ_per_mol": 243, "log10_of_the_prefactor_of_exp(−ΔH/RT)_per_s": 13.0}}, "300 °C": {"log10_of_the_rate_per_s": {"ωB97M-V": -9.0, "PBE0-D3(BJ)": -8.1, "r²SCAN-D4": -7.5, "ωB97M(2)": -9.4, "CCSD(T)": -9.1}, "spread_across_methods_in_powers_of_ten": 2.0, "in_ωB97M-V": {"set_by": "the saddle", "ΔH_kJ_per_mol": 242, "log10_of_the_prefactor_of_exp(−ΔH/RT)_per_s": 13.1}}, "400 °C": {"log10_of_the_rate_per_s": {"ωB97M-V": -5.6, "PBE0-D3(BJ)": -4.9, "r²SCAN-D4": -4.3, "ωB97M(2)": -6.0, "CCSD(T)": -5.7}, "spread_across_methods_in_powers_of_ten": 1.7, "in_ωB97M-V": {"set_by": "the saddle", "ΔH_kJ_per_mol": 242, "log10_of_the_prefactor_of_exp(−ΔH/RT)_per_s": 13.1}}}, "species": [{"species": "GeH3(OSiMe3)", "name": "(trimethylsiloxy)germane", "formula": "C3H12GeOSi", "spin": "singlet", "starts_relaxed": {"by the learned potential": 24, "by DFT, until clearly higher": 3}, "in_PBE0-D3(BJ)": {"bonds_to_the_centre": [{"ligand": "H", "count": 3, "distances_Å": {"Ge–H": 1.532}, "bond_order": 0.93, "relaxed_force_constant_N_per_m": 264, "ligand's_intrinsic_charge_e": -0.12}, {"ligand": "OSiMe3", "count": 1, "distances_Å": {"Ge–O": 1.764}, "bond_order": 0.79, "relaxed_force_constant_N_per_m": 390, "ligand's_intrinsic_charge_e": -0.44}], "angles_degrees": {"H–Ge–H": [110, 111], "H–Ge–O": [106, 109]}, "centre's_charge_e": {"intrinsic": 0.75, "Bader": 1.7}, "dipole_moment_D": 0.77, "highest_filled_level_eV": -7.85, "orbital_gap_eV": 7.54, "zero_point_energy_kJ_per_mol": 363.8, "entropy_at_298_K_J_per_mol_K": 436, "strongest_harmonic_infrared_bands_[cm⁻¹,km/mol]": [[846, 349], [859, 269], [1010, 311], [1274, 128], [2139, 206]], "atoms_Å": "Ge 0.000 0.000 0.000; H -1.219 -0.898 -0.229; H 0.755 -0.405 1.260; H 0.915 -0.022 -1.226; C -3.314 2.019 -0.427; Si -1.561 2.656 -0.551; C -1.054 2.737 -2.350; C -1.419 4.335 0.244; O -0.544 1.656 0.274; H -3.410 1.025 -0.873; H -4.008 2.683 -0.948; H -3.632 1.951 0.615; H -1.123 1.757 -2.831; H -1.701 3.421 -2.906; H -0.026 3.089 -2.454; H -0.395 4.710 0.183; H -2.075 5.059 -0.246; H -1.697 4.289 1.300"}}, {"species": "GeH2", "name": "germylene", "formula": "H2Ge", "spin": "singlet", "spins_tried": ["singlet", "triplet"], "starts_relaxed": {"by the learned potential": 18, "by DFT, until clearly higher": 6}, "in_PBE0-D3(BJ)": {"bonds_to_the_centre": [{"ligand": "H", "count": 2, "distances_Å": {"Ge–H": 1.589}, "bond_order": 0.99, "relaxed_force_constant_N_per_m": 214, "ligand's_intrinsic_charge_e": -0.1}], "angles_degrees": {"H–Ge–H": [91]}, "centre's_charge_e": {"intrinsic": 0.2, "Bader": 0.81}, "dipole_moment_D": 0.24, "highest_filled_level_eV": -6.96, "orbital_gap_eV": 3.93, "zero_point_energy_kJ_per_mol": 28.4, "entropy_at_298_K_J_per_mol_K": 220, "strongest_harmonic_infrared_bands_[cm⁻¹,km/mol]": [[932, 56], [1906, 318], [1917, 357]], "atoms_Å": "Ge 0.000 0.000 0.000; H 1.074 0.072 -1.170; H 0.936 -0.985 0.825"}}, {"species": "SiMe3(OH)", "name": "trimethylsilanol", "formula": "C3H10OSi", "smiles": "C[Si](C)(C)O", "spin": "singlet"}], "run_times": ["search over shapes, conformers and spins, with the learned potential OrbMol-v2, 3 runs (3 to 18 atoms): 16 to 79 s each on 4 vCPUs (AMD EPYC).", "PBE0-D3(BJ) relaxations and vibrations, in the DFT code (18 atoms): 275 s on 8 vCPUs (AMD EPYC).", "single points in four functionals, with PBE0's charges and bond orders, in the DFT code, 2 runs (18 atoms): 107 to 115 s each on 8 vCPUs (AMD EPYC).", "PBE0-D3(BJ) relaxations and vibrations, in the DFT code, 2 runs (3 to 15 atoms): 26 to 84 s each on 4 vCPUs (AMD EPYC).", "single points in four functionals, with PBE0's charges and bond orders, in the DFT code, 2 runs (3 to 15 atoms): 13 to 85 s each on 4 vCPUs (AMD EPYC).", "CCSD(T) in a triple-zeta basis, and MP2 in a quadruple-zeta one, in the DFT code, 3 runs (15 to 18 atoms): 52 to 257 s each on 16 vCPUs (AMD EPYC).", "CCSD(T) in a triple-zeta basis, and MP2 in a quadruple-zeta one, in the DFT code (3 atoms): 5 s on 4 vCPUs (AMD EPYC).", "search for the saddle point, with the learned potential OrbMol-v2 (18 atoms): 319 s on 4 vCPUs (AMD EPYC).", "PBE0-D3(BJ) saddle search and vibrations, in the DFT code (18 atoms): 97 s on 8 vCPUs (AMD EPYC)."]}